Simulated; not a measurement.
{"title": "Br₂ replacing H on (*Ge)₃GeH, on Ge(111), with one H on each top Ge atom", "sort": "exchange of an end group", "process": "chemical etching, by neutral molecules or atoms in a vacuum, with no ions, light or solvent", "equation": "(*Ge)₃GeH + Br₂(g) → (*Ge)₃GeBr + HBr(g)", "notation": "A star marks an atom that is bound to the rest of the solid, a dot a dangling bond, and (g) one molecule or atom in the gas.", "surface": "Ge(111), with one H on each top Ge atom.", "molecules": ["Br₂, bromine"], "series": [{"series": "A molecule breaks one of a surface atom's bonds (the proton's relay: none; the surface: Ge(111), with one H on each top Ge atom; the site: 1; the bond: to H; the atom's end groups: H; the atom's bonds to the solid: 3)", "what_changes": "the etchant", "here": "Br₂"}, {"series": "A molecule breaks one of a surface atom's bonds (the etchant: Br₂; the proton's relay: none; the atom's end groups: H; the atom's bonds to the solid: 3; the kind of bond: an end group's)", "what_changes": "the surface and its site", "here": "Ge(111), with one H on each top Ge atom; site 1; (*Ge)₃GeH; bond to H"}], "method": {"slab": "The slab was cut from the bulk crystal, with 3 bilayers and an H-capped back. The lowest bilayer and its H are held. For this record DFT relaxed all but the 27 held atoms of the slab's 72 (Ge₅₄H₁₈), in a periodic cell of 12.00 by 12.00 Å at 120° (1.25 nm²) that is 25 Å high. The cell's sides and the held atoms' places were set beforehand, with our DFT code, another plane-wave PAW code.", "dft": "Plane-wave PAW DFT in VASP 6.6.1, with a cutoff of 500 eV, a 2×2 mesh of k-points shifted from Γ by 0.5 and 0.5 of a step, Gaussian smearing of 0.01 eV and a dipole correction. Each gas is one molecule in a box, at the same cutoff. The PAW datasets are VASP's Br_GW, Ge_GW, Ge_d and H_GW, whose projectors are applied in real space on slabs. Of an element's two, the one with the d shell as valence is for its atoms in the bonds that the search named, those that leave, those bound to N, O or F before the step, and a gas's. Structures were converged on r²SCAN+rVV10's own forces, to 0.03 eV/Å unless a doubt says otherwise, by our optimiser, in which a learned potential only chooses the next point. Each energy is then a single point from a fresh start, with its total moment held at a whole number. Where a closed shell on a slab had orbitals that polarise easily, or a narrow gap, a start with opposed moments was tried too, and a triplet if that won, if the gap was narrow or, in r²SCAN+rVV10, if one atom had filled and empty levels close together. A molecule with a small gap was tried at other total moments. Other methods began from r²SCAN+rVV10's moments, and on a slab kept an open shell's total. The lowest state is given, and that search can miss a lower one. The values in HSE06-D3(BJ), rev-vdW-DF2 and RPBE are such single points on r²SCAN+rVV10's structures, and not those methods' own minima or saddles. RPBE has no dispersion term, so can put a state that dispersion binds, as it does a large adsorbed molecule, far too high. Short launches in RPBE start each run, seed its spins, and print the charges of r²SCAN+rVV10's orbitals, which they then hold still. Their energies and forces, of which VASP can warn, aren't used. HSE06's exact exchange is on VASP's coarser grid (PRECFOCK = Fast), which by an estimate puts about 1% of such cases off by 0.02 to 0.05 eV, or over 10% of a small value.", "search": "Paths were searched with the potential PET-MAD (PET-MAD-S 1.6, learned from r²SCAN without spin), with D3(BJ) added. From 1 choice of reacting atoms it relaxed 80 poses with the bonds half made, tried to climb from 14 of them to saddles, and drove the bonds from 26 other starts, and found 0 paths. A path, or another reaction altogether, may exist. Beside those counts, a second search from 32 new starts, with another learned potential, offered DFT no further path. Paths that begin after some other reaction were refused. That was so for 6 of the first search's tries, so another reaction may come first. The lowest product was also sought by a second search, from new starts. In a further try DFT led the etchant to the bond along 1 open line, which PET-MAD had helped to choose. On a line, one of the etchant's atoms was held near points 0.2 Å apart while the rest relaxed roughly, and was then let go. Saddles were sought freely from the humps of any line that ended as asked. Of 1 start, none gave the step's new bonds with no other change, and none took the etchant to another atom or bond.", "zero_point_terms": "They are harmonic, from the vibrations of 7 atoms at and around the reacting bonds, with all the others held. DFT's are from central differences of 0.03 Å, which soften the turning of an X–H, so that a free H₂'s or HF's reads up to about 200i cm⁻¹. "}, "known_errors": ["Where 17 saddles from the same search were set against experiments, mostly for small molecules on silicon and metals, r²SCAN+rVV10's energy from the gas was off by 0.38 eV on average (70% of their mean size), and too low in 16. Against seven measured activation energies of eliminations from silanes, halodisilanes and germanes in the gas, r²SCAN+rVV10 with zero-point terms was off by 0.18 eV on average (8%), and missed our mark on the changes between like reactions (0.28 eV off, or about 100% of their mean size). On those molecules ωB97M-V (7%) and CCSD(T) (5%) met our marks. The highest step of one atom's removal didn't predict the measured activation energies of eight whole etches of Si and SiO₂, and missed our mark. Three of those, all by halogens or their atoms, had a stage for which no path to a stable product was found, and the other five were off by 0.8 eV on average (about 80%). These checks, and any counts of repeated searches, are from calculations in our DFT code, another code. The quickest 26 of 28 steps that were searched afresh in both codes had the same sort of outcome, though in one a search found only a part of the path. Their r²SCAN+rVV10 barriers and other energies differed by a mean 0.018 eV (under 2%), and by at most 0.05 eV but for two reaction energies (0.13 and 0.28 eV), whose searches probably found different products. The other 2 weren't compared.", "In a random 44 steps with a whole barrier, a harder search from another seed moved that by a mean 0.04 eV (3%), and lowered no highest saddle by over 0.05 eV, but in two it found only a barrier 0.3 or 0.5 eV (5 or 48%) higher. Of eight with a partial or stray path, it lowered one by 1.05 eV (75% of those barriers' mean). Of 11 with no barrier, it gave a saddle in one. ", "Energies are electronic ones, extrapolated to no smearing, with no zero-point, thermal or entropy terms and no spin–orbit coupling. They hold for this slab and coverage, and the slab's size wasn't varied for this case."], "doubts": ["In this step both of the molecule's halves form new bonds. A step in which one atom is taken and the rest escapes as a radical wasn't searched, and may be easier."], "reacting_bonds": {"mechanism_searched": "The reacting Ge atom gains Br, and the H atom from which it parts gains Br.", "where_the_product's_search_began": "directly", "bonds_to_form": ["Ge46–Br73", "H64–Br74"], "bonds_to_break": ["Br73–Br74", "Ge46–H64"]}, "outcome": "No path for this step was found, so the barrier is unknown. The search ended thus: “The search with the potential found no path.” The product is the lowest that a separate search with the potential found, relaxed by DFT. But a freer search for the etchant's first reaction there, which has a record of its own, did find a path on which this bond parts.", "values": [{"quantity": "barrier", "definition": "No path was found.", "eV": null}, {"quantity": "reaction energy", "definition": "The energy of the products apart less that of the reactants apart. It's negative where the step releases energy.", "eV": {"r²SCAN+rVV10": -2.0, "HSE06-D3(BJ)": -2.02, "rev-vdW-DF2": -1.85, "RPBE": -1.67}, "agreement": "The slab's 3 methods with dispersion agree on the sign, and span 0.17 eV, or 8% of r²SCAN+rVV10's value. RPBE, without dispersion, has the same sign as r²SCAN+rVV10.", "zero_point_term_to_add_eV": {"r²SCAN+rVV10": -0.03}}], "states": {"about": "All of these are r²SCAN+rVV10's, unless a key names another method. An atom's number is its place in the cell, and a bonded neighbour is any atom within about 1.3 times the sum of the covalent radii, which at a saddle can be a mere contact. Stiff vibrations are the harmonic ones above 1300 cm⁻¹, of the atoms around the reacting bonds alone. A slab's gap and edges are those of the whole thin slab at its k-points, surface states and underside included, so they aren't the material's own. Those points omit Γ, so they can overstate even the slab's gap, and serve only to compare states. Where a molecule has no bound empty level, its LUMO is a state of its box. The dipole is the whole cell's, and is positive where its positive end is on top. Bader's charges are left out where their basins were doubtful, and on a slab with covalent bonds between like atoms, where their signs can mislead. Hirshfeld's are on another scale, and are usually several times smaller. ", "in_order": [{"state": "the surface before the step", "is": "a minimum", "lengths_Å": {"Ge46–H64": 1.54}, "stiff_vibrations_per_cm": [2041], "bonded_neighbours_Å": {"Ge46": "H64 1.54, Ge40 2.44, Ge39 2.44, Ge37 2.44", "H64": "Ge46 1.54"}, "hirshfeld_charges_e": {"Ge46": 0.05, "H64": -0.06}, "gap_eV": {"r²SCAN+rVV10": 1.49, "HSE06-D3(BJ)": 1.82}, "band_edges_from_the_vacuum_eV": {"r²SCAN+rVV10": {"highest_filled": -4.69, "lowest_empty": -3.21}, "HSE06-D3(BJ)": {"highest_filled": -4.88, "lowest_empty": -3.06}}, "dipole_e_Å": 0.0}, {"state": "the arriving gas", "is": "a molecule of Br₂", "lengths_Å": {"Br73–Br74": 2.29}, "bonded_neighbours_Å": {"Br73": "Br74 2.29", "Br74": "Br73 2.29"}, "hirshfeld_charges_e": {"Br73": 0.0, "Br74": 0.0}, "homo_lumo_gap_eV": {"r²SCAN+rVV10": 2.64, "HSE06-D3(BJ)": 3.7}}, {"state": "the surface after the step", "is": "a minimum", "lengths_Å": {"Ge46–Br73": 2.36}, "bonded_neighbours_Å": {"Ge46": "Br73 2.36, Ge39 2.44, Ge40 2.44, Ge37 2.44", "Br73": "Ge46 2.36"}, "hirshfeld_charges_e": {"Ge46": 0.08, "Br73": -0.13}, "gap_eV": {"r²SCAN+rVV10": 1.49, "HSE06-D3(BJ)": 1.82}, "band_edges_from_the_vacuum_eV": {"r²SCAN+rVV10": {"highest_filled": -4.98, "lowest_empty": -3.49}, "HSE06-D3(BJ)": {"highest_filled": -5.16, "lowest_empty": -3.34}}, "dipole_e_Å": -0.21}, {"state": "the leaving gas", "is": "a molecule of HBr", "lengths_Å": {"H64–Br74": 1.42}, "stiff_vibrations_per_cm": [2649], "bonded_neighbours_Å": {"H64": "Br74 1.42", "Br74": "H64 1.42"}, "hirshfeld_charges_e": {"H64": 0.09, "Br74": -0.09}, "homo_lumo_gap_eV": {"r²SCAN+rVV10": 6.78, "HSE06-D3(BJ)": 7.31}}]}, "structures": {"about": "Positions in Å of the reacting groups and the atoms that hold them, with the vacuum along +z. The minima and saddles are r²SCAN+rVV10's. The slab is periodic in its plane, so two bonded atoms may be printed a cell apart.", "the surface before the step": "Ge37 2.00 8.08 14.06; Ge39 4.00 4.62 14.06; Ge40 6.00 8.08 14.06; Ge46 4.00 6.93 14.84; H64 4.01 6.92 16.39", "the surface after the step": "Ge37 1.99 8.11 14.06; Ge39 4.01 4.60 14.05; Ge40 6.03 8.11 14.06; Ge46 4.01 6.93 14.77; Br73 4.00 6.93 17.12"}, "run_times": ["search for the step's paths with the learned potential PET-MAD and D3(BJ), 2 runs (74 atoms): 2,672 to 3,516 s each on 16 vCPUs (AMD EPYC, Intel Xeon).", "starts for a second search with the learned potential PET-MAD and D3(BJ), 2 runs (74 atoms): 163 to 166 s each on 8 vCPUs (AMD EPYC).", "searches for saddles and their ends with a learned potential, and not DFT, 2 runs (74 atoms): 19 to 63 s each on one shared H100.", "search for the lowest product with the learned potential PET-MAD and D3(BJ) (74 atoms): 83 s on 16 vCPUs (AMD EPYC).", "first guesses at the step's saddles with the learned potential PET-MAD and D3(BJ) (74 atoms): 243 s on 16 vCPUs (AMD EPYC).", "relaxations with a learned potential, and not DFT (72 atoms): 15 s on one shared H100.", "checks of the proposed structures with the learned potential PET-MAD and D3(BJ) (74 atoms): 25 s on 8 vCPUs (Intel Xeon).", "single points on a second search's paths with the learned potential PET-MAD and D3(BJ) (74 atoms): 34 s on 4 vCPUs (AMD EPYC).", "single points of a molecule or a capped cluster in HSE06-D3(BJ), ωB97M-V, r²SCAN+rVV10, in a triple-zeta basis, in PySCF, 2 runs (2 to 17 atoms): 13 to 190 s each on 8 vCPUs (AMD EPYC, Intel Xeon).", "single points of a molecule or a capped cluster in HSE06-D3(BJ), ωB97M-V, r²SCAN+rVV10, in a triple-zeta basis, in PySCF, 4 runs (19 atoms): 153 to 232 s each on 16 vCPUs (AMD EPYC).", "search for open lines to the bond with the learned potential PET-MAD and D3(BJ) (74 atoms): 417 s on 16 vCPUs (AMD EPYC)."]}